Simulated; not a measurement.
{"formula": "GaF3", "space_group": "R-3c", "property": "relaxed structure and ground state", "method": {"name": "PBEsol", "program": "VASP 6.6.1", "in_general": "The crystal is relaxed with density functional theory in VASP, a plane-wave PAW code, using PBEsol, a GGA functional, with spin. DFT starts from a learned potential's guess (PET-MAD or PET-OMat) where that lies near the starting structure, and from the starting structure too where the guess goes far. A few collinear magnetic orders are tried wherever a moment survives, and the relaxation keeps the starting symmetry unless such an order lowers it. All this is at 0 K, for perfectly ordered crystals, without zero-point energy, spin–orbit coupling, a Hubbard U or long-range dispersion forces. VASP gives the energies, forces and stresses, and our own optimiser moves the atoms and the cell, with the stress corrected for the finite cutoff."}, "values": {"volume_Å3_per_atom": 11.83, "density_g_per_cm3": 4.45, "formation_energy_eV_per_atom": -2.619, "band_gap_eV": 4.97, "least_direct_gap_eV": 4.98, "magnetic_order": "none"}, "structure": {"cell": {"a": 4.996, "c": 13.131}, "sites": [["Ga", "6b", 0, 0, 0], ["F", "18e", 0.3841, 0, 0.25]], "relaxed_in": "PBEsol", "starting_structure": "a measured one from the Crystallography Open Database", "before_relaxation": {"space_group": "R-3c", "cell": {"a": 5.012, "c": 12.99}, "sites": [["Ga", "6b", 0, 0, 0], ["F", "18e", 0.3924, 0, 0.25]]}}, "measured": ["Measured at an unlisted temperature: a = 5.012 Å and c = 12.990 Å (Zeitschrift für Kristallographie - New Crystal Structures 216, 18, 2001; COD 8100893). The relaxed volume is 0.4% larger. In the measured cell, the relaxed fractional coordinates put every atom within 0.05 Å of its measured place."], "notes_on_the_results": {"notes": ["Relaxed GaF₃: space group R-3c, 8 atoms in the primitive cell, 11.83 Å³ per atom, 4.45 g/cm³", "Neighbours: Ga has 6 F at 1.90 Å [GaF₆ octahedron]. F has 2 Ga at 1.90 Å (145° apart). The shortest Ga–Ga distance is 3.62 Å.", "Formation energy: −2.619 eV per atom, from α-Ga (space group Cmce) and F₂ molecules.", "Magnetism: no moments survive from a start with parallel spins.", "Band gap (PBEsol): 4.97 eV, indirect, from a point near k = (0.11, 0.11, 0) to Γ. At their nearest, the two edges' k-points lie 0.28 Å⁻¹ apart. The least direct gap is 4.98 eV, at Γ. Here k is in the reciprocal axes of the conventional cell."]}, "run_times": {"this_calculation": ["VASP, PBEsol single point, 2 runs (8 atoms): 12 s (6×6×6 k-mesh) and 23 s (4×4×4 k-mesh, spin-polarised, light settings) on 16 vCPUs (AMD EPYC).", "The learned potential PET-OMat, finite-difference Hessian to precondition DFT's relaxation (8 atoms): 11 s on 4 vCPUs (AMD EPYC).", "VASP, PBEsol relaxation (8 atoms, 4×4×4 k-mesh, 3 steps): 25 s on 16 vCPUs (Intel Xeon).", "VASP, PBEsol single point with band energies (8 atoms, 98 k-points, bands at 113 k-points): 25 s on 16 vCPUs (AMD EPYC).", "Together these used 23 vCPU-minutes."]}}